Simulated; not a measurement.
{"formula": "Sr2CrSbO6", "space_group": "P2_1/c", "property": "band gap", "method": {"name": "HSE06, without phonons or spin–orbit coupling, but for the values that name the coupling", "program": "dft", "known_error": "In our tests on 44 magnetic insulators of 3d metals, HSE06 missed the measured gap, mostly an edge of absorption, by 0.7 eV on average, and was usually too wide."}, "notes": ["Whether the gap is direct is judged in the zone of the magnetic cell, which is twice as large as the crystal's primitive cell and folds its bands.", "Excitations within a partly filled d shell can absorb light far below this gap.", "That is with the moments along c, and is only an estimate, since a magnet's band edges may be other states in the two methods.", "The remaining notes are on the crystal's structure and ground state.", "r²SCAN+U can choose the wrong magnetic order, or give one to a crystal that really has none."], "caution": "The crystal's structure or ground state is in some doubt; see the notes after the results.", "values": {"band_gap_eV": 3.42, "gap_type": "indirect, but nearly direct", "least_direct_gap_eV": 3.44, "band_gap_with_spin_orbit_eV": 3.42, "sizes_of_the_largest_moments_within_atomic_spheres_μB": {"Cr": 2.46}}, "measured": ["Measured on Sr2CrSbO6 (P-1): ordered moment 2.368 μB (for Cr, 2 K, neutron powder diffraction)."], "structure": {"cell": {"a": 5.603, "b": 5.566, "c": 9.648, "beta": 125.49}, "sites": [["Sr", "4e", 0.2474, 0.0057, 0.7497], ["Cr", "2a", 0, 0, 0], ["Sb", "2d", 0.5, 0, 0.5], ["O", "4e", 0.2167, 0.2401, 0.4737], ["O", "4e", 0.2342, 0.7422, 0.4738], ["O", "4e", 0.3016, 0.0017, 0.2514]], "relaxed_in": "r²SCAN+U (U = 1 eV on Cr)", "starting_structure": "a calculated one from the Open Quantum Materials Database"}, "ground_state": {"method": "r²SCAN+U", "program": "dft", "energy_above_hull_meV_per_atom": 0, "band_gap_eV": 2.1, "band_gap_with_spin_orbit_eV": 2.1, "magnetic_order": "antiferromagnetic"}, "notes_on_the_results": {"notes": ["Spin–orbit coupling doesn't change the gap in r²SCAN+U on this structure, and so is taken not to change HSE06's.", "The remaining notes are on the crystal's structure and ground state.", "In its magnetic order, a distortion strains the crystal by up to 0.2% and shifts atoms by up to 0.05 Å, which is averaged out in the structure that is given."]}, "run_times": {"this_property": ["HSE06 single point (40 atoms, 16 k-points, spin-polarised): 44 s on 32 vCPUs (AMD EPYC)."]}}